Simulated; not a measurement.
{"formula": "CsRbNpBr6", "space_group": "P-31c", "property": "band gap", "method": {"name": "HSE06, without phonons or spin–orbit coupling", "program": "dft", "known_error": "We have no test on such magnets, and in our tests on four magnetic dioxides of actinides HSE06 missed the measured gap by 0.3 eV on average."}, "notes": ["Spin–orbit coupling, which is left out, splits a partly filled f shell, and may change this gap markedly.", "The remaining notes are on the crystal's structure and ground state.", "A partly filled 5f shell has several states in r²SCAN, and a calculation can end in one that is up to 0.1 eV per atom above the lowest, with another gap and another ranking of the magnetic orders.", "The ground state's moments on neptunium are the spins alone, without the orbital moments that spin–orbit coupling brings. The real moments on neptunium, and their order, may be quite different, or they may vanish.", "r²SCAN puts the filled 5f levels of neptunium too high and the empty ones too low, so the real gap may be much wider than r²SCAN's, as it was by 1.5 to 2 eV in our tests of three dioxides.", "r²SCAN+rVV10 can choose the wrong magnetic order, or give one to a crystal that really has none."], "caution": "The crystal's structure or ground state is in some doubt; see the notes after the results.", "values": {"band_gap_eV": 2.95, "gap_type": "direct", "valence_top_at": "Γ", "conduction_bottom_at": "Γ", "least_direct_gap_eV": 2.95, "band_gap_with_spin_orbit_eV": null}, "structure": {"cell": {"a": 8.627, "c": 11.539}, "sites": [["Cs", "2c", "1/3", "2/3", 0.25], ["Rb", "2b", 0, 0, 0], ["Np", "2d", "2/3", "1/3", 0.25], ["Br", "12i", 0.0759, 0.3978, 0.6136]], "relaxed_in": "r²SCAN+rVV10", "starting_structure": "a calculated one from the Alexandria database"}, "ground_state": {"method": "r²SCAN+rVV10", "program": "dft", "energy_above_hull_meV_per_atom": 74, "band_gap_eV": 1.65, "band_gap_with_spin_orbit_eV": 1.46, "magnetic_order": "ferromagnetic", "kind_of_order_is_decided_in_this_method": false}, "notes_on_the_results": {"notes": ["Both edges belong to the majority spin.", "The conduction bands are as low at L, to within 0.01 eV.", "HSE06 with spin–orbit coupling isn't set up here for magnets. The change that the coupling makes in r²SCAN+rVV10 would leave a gap of 2.76 eV, but what it does to this partly filled shell there needn't hold in HSE06.", "The remaining notes are on the crystal's structure and ground state.", "The magnetic order is undecided, since the lowest states are too close to rank with confidence. The spins lie 7.6 Å or more apart and hardly couple, so they would be paramagnetic at all but the lowest temperatures.", "The gap depends on the order: in r²SCAN+rVV10 and on the same k-points, another state, with opposed spins and no net moment, has a gap that is 0.11 eV wider."]}, "run_times": {"this_property": ["HSE06 single point with band energies (18 atoms, 12 k-points, bands at 3 k-points, spin-polarised): 4.9 min on 16 vCPUs (Intel Xeon).", "HSE06 single point with band energies (18 atoms, 12 k-points, bands at 3 k-points, spin-polarised): 3.3 min on 32 vCPUs (Intel Xeon).", "PBEsol+U single point, 2 runs (18 atoms, 3 k-points, spin-polarised): 24 to 26 s each on 4 vCPUs (Intel Xeon).", "PBEsol+U search for the lowest filling of the orbitals (18 atoms, 3 k-points, spin-polarised, light settings): 2.7 min on 4 vCPUs (Intel Xeon).", "Together these used 3.3 vCPU-hours."]}}